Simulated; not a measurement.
{"formula": "Ca2MgIr2", "space_group": "Immm", "property": "Bader charges", "method": {"name": "r²SCAN, with Bader's analysis of the density", "program": "our DFT code", "known_error": "In our tests on over 100 crystals, our DFT code's and VASP's mean charges of an element differed by 0.01 e in the median, and by about 0.3 e at most, in perchlorates, where our DFT code's match a calculation with all the electrons."}, "notes": ["A Bader charge is not an oxidation state: in a salt it's usually smaller, and in an alloy it also counts how the atoms share the space.", "Our own script averages the atoms' charges, and gives any maximum of the density on a bond between two like atoms of a non-metal or metalloid to those atoms.", "Electrons between the atoms, as in an electride, count as an atom's unless the density has a maximum there.", "The values leave out spin–orbit coupling."], "caution": "The crystal's structure or ground state is in some doubt; see the notes after the results.", "structure": {"cell": {"a": 4.367, "b": 5.547, "c": 8.852}, "sites": [["Ca", "4i", 0, 0, 0.3001], ["Mg", "2b", 0, 0.5, 0.5], ["Ir", "4g", 0, 0.2728, 0]], "relaxed_in": "r²SCAN", "starting_structure": "a calculated one, made by putting other elements into a structure from the Materials Project or the Crystallography Open Database and relaxing it with the learned potential PET-OMat"}, "values": {"mean_charges_e": {"Ca": 1.33, "Mg": 1.43, "Ir": -2.05}, "mean_basin_volumes_Å3": {"Ca": 14.1, "Mg": 7.8, "Ir": 35.7}}, "ground_state": {"method": "r²SCAN", "program": "our DFT code", "energy_above_hull_meV_per_atom": 15, "magnetic_order": "ferromagnetic", "kind_of_order_is_decided_in_this_method": false}, "notes_on_the_results": {"notes": ["The remaining notes are on the crystal's structure and ground state.", "The magnetic order is undecided, since the lowest states are too close to rank with confidence. DFT often gives a metal weak moments that the real one lacks, so this one's may not be real.", "The moments vanish in a run with spin–orbit coupling, so the magnetic order that is given may exist only without it."]}, "run_times": {"this_property": ["Our DFT code, r²SCAN single point with Bader charges (5 atoms, 960 k-points, spin-polarised): 56 s on 4 vCPUs (AMD EPYC)."]}}